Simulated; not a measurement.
{"formula": "Ca2Rh3Ga", "space_group": "R-3m", "property": "optical response and colour of a metal", "method": {"name": "r²SCAN", "program": "dft", "known_error": "In our tests on 21 metals, its reflectance near 633 nm missed the measured one by 4 percentage points in the median, but by 19 to 28 in copper, TiN and AuAl₂, and in an earlier test by 38 in VN."}, "notes": ["The spectrum is that of independent particles, without local fields or spin–orbit coupling. The free electrons' damping isn't calculated, but taken as 0.1 eV. The transitions between bands are smeared by 0.1 eV, and their lifetimes, which would smooth peaks and dips, are left out.", "A reflectance is a flat surface's at normal incidence, and the colour is that of its mirror reflection in daylight. They and ε are means over polarisations. The film is free-standing and has that mean ε, and the sunlight is AM1.5G. The sphere is far smaller than the wavelength, and a value for a range is a mean over photon energy. The dip is the lowest clear local minimum from 390 to 750 nm, and its place is only rough.", "The lowest plasmon is taken as the first energy at which ε₁ rises through zero with an ε₂ under 2, or under 5 if that zero is sharp. The strongest peak of energy loss can lie far higher. Over 8 eV ε₁ often grazes zero, so the plasmon can be many eV wide, and another zero could have counted. Its energy hasn't been tested against measurement."], "values": {"unscreened_plasma_energy_of_free_electrons_eV": 3.93, "least_unscreened_plasma_energy_over_polarisations_eV": 3.69, "polarisation_of_plasmon_and_onset": "along c", "lowest_plasmon_eV": 8.92, "interband_onset_eV": null, "reflectance_percent": {"450 nm": 58, "550 nm": 64, "633 nm": 63, "650 nm": 62}, "permittivity_at_633_nm": {"ε1": -6.1, "ε2": 23}, "dip_in_reflectance": {"wavelength_nm": 720, "reflectance_percent": 59}, "interband_ε2": {"0.5 eV": 55, "0.75 eV": 53, "1 eV": 45, "1.25 eV": 35, "1.5 eV": 24, "2 eV": 22, "3 eV": 8.5, "5 eV": 7.2}, "plasmonic_quality_−ε1/ε2_at_633_nm": 0.26, "colour_CIELAB": {"L*": 84, "a*": -3, "b*": 5, "C*": 6}, "sunlight_absorbed_by_an_opaque_piece_percent": 37, "daylight_through_a_10_nm_film_percent": 22, "width_of_hyperbolic_range_eV": 0.0, "absorption_of_a_small_sphere_in_water_um2_per_um3": {"400 to 700 nm": 20, "700 to 1350 nm": 4.9}, "mean_interband_ε2_from_800_to_2500_nm": 42}, "structure": {"cell": {"a": 5.512, "c": 12.097}, "sites": [["Ca", "6c", 0, 0, 0.373], ["Rh", "9d", 0.5, 0, 0.5], ["Ga", "3a", 0, 0, 0]], "relaxed_in": "r²SCAN", "starting_structure": "a calculated one from the Alexandria database"}, "ground_state": {"method": "r²SCAN", "program": "dft", "energy_above_hull_meV_per_atom": 0, "magnetic_order": "none"}, "notes_on_the_results": {"notes": ["The free electrons' plasma energy is 3.93 eV (3.7 across c and 4.4 along c). The plasmon is given for light polarised along c, where the crystal conducts best. That polarisation's ε₁ first rises through zero at 1.37 eV, but with an ε₂ of 19 that is too damped to count as a plasmon. The lowest zero that is sharp, or has little loss, is the plasmon at 8.92 eV.", "Up to 8 eV, the mean ε₂ of the transitions between bands has local peaks of 7.5 at 4.9 eV and 4.4 at 6.4 eV. For light polarised along c, the ε₂ of the transitions between bands is already over 1 at 0.3 eV, the lowest energy that is looked at, so no onset is given. A clear window, in which it stays under 1 just above the plasmon, is looked for only where the plasmon lies under 5 eV.", "At 633 nm, by axis, ε is −10 + 20i across c and 2.2 + 29i along c. Depending on the polarisation, it reflects 65% across c and 58% along c, a contrast of 7 points.", "The absorption of a small sphere of it in water has no strong, clear peak between 0.5 and 5 eV, but rises to 72 μm² per μm³ by 5 eV. The sphere's plasmon needs ε₁ near −3.5 and a small ε₂.", "From 7.00 eV to 8 eV, the highest that is looked at, ε₁ is negative for one polarisation and positive for another, and that is the widest of several such stretches. But to count as hyperbolic it has to be larger in size than ε₂ in both, and no such range is 0.05 eV wide. Within that stretch it comes nearest at 7.16 eV, where ε is 0.28 + 3.2i across c and −1.8 + 3.0i along c."]}, "run_times": {"this_property": ["r²SCAN single point with independent-particle optics (6 atoms, 676 k-points, 57 empty bands): 50 min on 4 vCPUs (AMD EPYC)."]}}